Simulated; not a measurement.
{"formula": "MnRhGe", "space_group": "P-62m", "property": "shifts of the vibrations at Γ with pressure", "method": {"name": "harmonic modes at Γ, from force constants by displacements in r²SCAN, in cells with 2% less and more volume, with the shape and atoms relaxed, in the same magnetic order", "program": "The DFT code, with our own scripts for the modes and their slopes", "known_error": "In our only test on a metal, Sb, the slope was nearly twice the measured one, while in 14 insulators without moments, half of 62 measured slopes, all under 10 cm⁻¹ per GPa, were met within 0.4."}, "notes": ["A Grüneisen parameter is −d ln ν/d ln V, and a slope is that times the frequency over the bulk modulus, both at zero pressure and 0 K.", "In our tests, two codes' Grüneisen parameters differed by up to 0.15 for lines above 170 cm⁻¹, and mostly by up to 0.4 for those from 90 to 150, and none under 90 was compared. For a line near 90 cm⁻¹ that pressure softens fast, they were −5.9 and −4.4.", "In our tests on 20 non-magnetic metals in r²SCAN, 1.5 times the k-points along each axis changed the highest line's Grüneisen parameter by 3% or less in 18, and by 10 and 14% in the other two.", "The k-points can move a metal's low modes far: in our tests a denser mesh raised one by half in one metal, and made a large imaginary one real in another.", "The remaining notes are on the crystal's structure and ground state.", "r²SCAN can give a metal moments that are too large, or that the real one lacks, and can choose the wrong order.", "r²SCAN's large moments on Mn made several metals' volumes over 5% too large in our tests."], "caution": "Some of these results are doubtful; see the notes after them.", "structure": {"cell": {"a": 6.509, "c": 3.624}, "sites": [["Mn", "3f", 0.4081, 0, 0], ["Rh", "3g", 0.7433, 0, 0.5], ["Ge", "1a", 0, 0, 0], ["Ge", "2d", "1/3", "2/3", 0.5]], "relaxed_in": "r²SCAN", "starting_structure": "a calculated one from the Materials Project"}, "values": {"highest_mode_slope_cm-1_per_GPa": 3.8, "highest_mode_gruneisen_parameter": 2.13, "least_gruneisen_parameter_of_modes_from_50_cm-1": -0.3, "modes": [{"frequency_cm-1": 73, "symmetry": "A2″", "allowed_in": "infrared", "gruneisen_parameter": -0.3, "slope_cm-1_per_GPa": -0.1, "kinetic_energy_and_motion": "Ge 55%, Rh 33%"}, {"frequency_cm-1": 116, "symmetry": "E′", "allowed_in": "Raman and infrared", "gruneisen_parameter": 2.2, "slope_cm-1_per_GPa": 1.6, "kinetic_energy_and_motion": "Mn 71%, Ge 27%"}, {"frequency_cm-1": 127, "symmetry": "A1″", "allowed_in": "neither Raman nor infrared", "gruneisen_parameter": 1.2, "slope_cm-1_per_GPa": 1.0, "kinetic_energy_and_motion": "Ge 100%"}, {"frequency_cm-1": 131, "symmetry": "E″", "allowed_in": "Raman", "gruneisen_parameter": 2.6, "slope_cm-1_per_GPa": 2.1, "kinetic_energy_and_motion": "Rh 99%"}, {"frequency_cm-1": 143, "symmetry": "E′", "allowed_in": "Raman and infrared", "gruneisen_parameter": 1.5, "slope_cm-1_per_GPa": 1.3, "kinetic_energy_and_motion": "Rh 49%, Ge 31%, Mn 20%"}, {"frequency_cm-1": 147, "symmetry": "A2′", "allowed_in": "neither Raman nor infrared", "gruneisen_parameter": 1.9, "slope_cm-1_per_GPa": 1.7, "kinetic_energy_and_motion": "Mn 83%, Rh 17%"}, {"frequency_cm-1": 168, "symmetry": "A2′", "allowed_in": "neither Raman nor infrared", "gruneisen_parameter": 2.1, "slope_cm-1_per_GPa": 2.2, "kinetic_energy_and_motion": "Rh 83%, Mn 17%"}, {"frequency_cm-1": 168, "symmetry": "E″", "allowed_in": "Raman", "gruneisen_parameter": 2.4, "slope_cm-1_per_GPa": 2.5, "kinetic_energy_and_motion": "Mn 99%"}, {"frequency_cm-1": 168, "symmetry": "E′", "allowed_in": "Raman and infrared", "gruneisen_parameter": 2.0, "slope_cm-1_per_GPa": 2.1, "kinetic_energy_and_motion": "Mn 46%, Rh 33%, Ge 21%"}, {"frequency_cm-1": 173, "symmetry": "A1′", "allowed_in": "Raman", "gruneisen_parameter": 2.13, "slope_cm-1_per_GPa": 2.3, "kinetic_energy_and_motion": "Mn 94%"}, {"frequency_cm-1": 206, "symmetry": "A2″", "allowed_in": "infrared", "gruneisen_parameter": 1.82, "slope_cm-1_per_GPa": 2.4, "kinetic_energy_and_motion": "Mn 64%, Ge 34%"}, {"frequency_cm-1": 221, "symmetry": "A1′", "allowed_in": "Raman", "gruneisen_parameter": 1.95, "slope_cm-1_per_GPa": 2.7, "kinetic_energy_and_motion": "Rh 94%; stretches Rh–Ge"}, {"frequency_cm-1": 243, "symmetry": "E′", "allowed_in": "Raman and infrared", "gruneisen_parameter": 1.75, "slope_cm-1_per_GPa": 2.7, "kinetic_energy_and_motion": "Ge 67%, Mn 25%; stretches Rh–Ge"}, {"frequency_cm-1": 254, "symmetry": "E′", "allowed_in": "Raman and infrared", "gruneisen_parameter": 1.94, "slope_cm-1_per_GPa": 3.1, "kinetic_energy_and_motion": "Ge 62%, Rh 35%; stretches Rh–Ge"}, {"frequency_cm-1": 263, "symmetry": "E′", "allowed_in": "Raman and infrared", "gruneisen_parameter": 1.89, "slope_cm-1_per_GPa": 3.1, "kinetic_energy_and_motion": "Ge 61%, Rh 27%; stretches Rh–Ge"}, {"frequency_cm-1": 281, "symmetry": "A2″", "allowed_in": "infrared", "gruneisen_parameter": 2.13, "slope_cm-1_per_GPa": 3.8, "kinetic_energy_and_motion": "Ge 80%, Rh 20%; stretches Rh–Ge"}], "bulk_modulus_GPa": 159, "percent_change_of_axes_for_1_percent_of_volume": {"a": 0.27, "c": 0.47}}, "ground_state": {"method": "r²SCAN", "program": "dft", "energy_above_hull_meV_per_atom": 0, "magnetic_order": "ferromagnetic"}, "notes_on_the_results": {"notes": ["If it's really a metal, free electrons largely hide the infrared lines.", "Its harmonic spectrum, by frozen waves, has a mode of 29i cm⁻¹ at L, so the crystal may distort at 0 K, and all of this is for the undistorted structure. r²SCAN can invent an imaginary mode in a magnetic metal: in our test it gave a stable ferromagnet (hcp Co) a large one, in two programs."]}, "run_times": {"this_property": ["r²SCAN relaxation in a fixed cell, 5 runs (9 atoms, 896 k-points, spin-polarised): from 28 s (2 steps) to 34 s (4 steps) on 16 vCPUs (AMD EPYC), summing to 2.6 min.", "r²SCAN finite-difference Γ-point phonons with their ground state, 3 runs (9 atoms, 896 k-points, spin-polarised): 11 to 18 min each on 16 vCPUs, summing to 41 min.", "Together these used 12 vCPU-hours."]}}